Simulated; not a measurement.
{"material": "amorphous Ga₂O₃ on GaAs", "family": "amorphous insulators on silicon, germanium and other cubic channels", "design": {"channel": "GaAs", "host": "Ga", "guest": null, "share": 0.5, "nitrogen": 0}, "what": "one periodic stack of amorphous Ga₂O₃ and GaAs(001), with two interfaces", "formula": "Ga110As40O105", "method": "A stack is periodic, with two abrupt interfaces on GaAs(001), and has no native oxide, interlayer, hydrogen or fixed charge. Both of the channel's faces end in Ga. The insulator has just enough extra anions to take the electrons of the faces' cut bonds. The insulator was melted and quenched between the faces by the learned potential PET-MAD, with every mass set to 25 u, under restraints that keep the channel whole, its back bonds free of anions, the anions apart and the film unpolarised. Then r²SCAN relaxed it for up to about eight steps at one k-point, with the channel's inner planes held, and lined up the two sides by the potentials at their atoms. The insulator's edges are medians over 6 cells of the glass alone, which PET-MAD quenched and r²SCAN relaxed. They are from PBE0 with 1/ε∞ of exact exchange, in one snapshot of PET-MAD's zero-point and 300 K vibrations. The channel's edges are HSE06's at r²SCAN's lattice, with the valence edge raised as spin–orbit coupling raises r²SCAN's. The code is our DFT code, but for the channel's lattice and spin–orbit shift and the glass's ε∞, which are VASP's.", "check_against_measurements": {"summary": "This method failed its check, against internal photoemission from one group on 12 channels and photoemission from seven groups on silicon. Between channels, a change in the insulator's conduction edge over the channel's valence edge was 0.68 eV off (root mean square), where 0.5 was allowed and predicting no change gives 0.70. A change of insulator was 0.69 eV off for electrons, against 0.64, and 0.87 for holes, against 0.92. Without silica, both were about twice as far off as predicting no change. Against internal photoemission, the conduction edges of insulators other than silica lay 0.5 eV too low on silicon, on average, and 0.5 eV too high on germanium. Barriers for holes were 0.7 eV too high on average, and Al₂O₃'s and HfO₂'s on silicon 0.9 to 2.3 eV too high. Nine of the alloy channels weren't compared, SiGe among them. The channel's gap, which the barrier for electrons subtracts, is unchecked, as are the density, the permittivity and the bonds.", "properties": {}}, "caveats": ["The potential feels no long-range field, and it sets where the ions near the interface end up, and so the interface's dipole. Melting eight pairs again in r²SCAN moved their mean barriers by up to 0.7 eV, and the standard errors leave that out.", "A stack has a gap if r²SCAN gives it over 0.3 eV at its one k-point. The others are averaged in, and the mean is unsound if they are the majority.", "By our own rule, a cell is partly crystallised if its cations' strongest Bragg peak is over half a perfect crystal's. Glassy ones have 0.15 to 0.4 of it, and some lie between.", "The hybrid's gaps of these glasses can miss those of real films by about 2 eV either way. Silica's is 9.9 eV against a measured 8.9 (Afanas'ev and Stesmans, 2000)."], "this_stack": {"electron_barrier_ev": -0.003, "hole_barrier_ev": 3.458, "r2scan_gap_at_one_k_point_ev": 1.282}, "mean_of_all_stacks": {"electron_barrier_ev": 0.021, "hole_barrier_ev": 3.433, "percent_with_a_gap": 100.0}, "partly_crystallised": false, "strongest_bragg_peak_of_the_cations": 0.229, "mean_atom_of_the_channel_faces": {"bonds_to_insulator_anions": 2.0, "bonds_to_insulator_cations": 0.188, "bonds_along_the_face": 0.0, "share_with_under_four_bonds": 0.0}, "largest_force_left_ev_angstrom": 0.034, "quench_ps": 15.0, "structure_from_learned_potential": {"lattice_angstrom": [[11.336, 0.0, 0.0], [0.0, 11.336, 0.0], [0.0, 0.0, 32.134]], "sites_fractional": [["Ga", 0.988, 0.97, 0.4545], ["Ga", 0.2854, 0.2807, 0.4428], ["Ga", 0.9767, 0.489, 0.4429], ["Ga", 0.298, 0.7627, 0.4488], ["Ga", 0.4942, 0.9915, 0.4381], ["Ga", 0.7635, 0.2744, 0.4424], ["Ga", 0.4922, 0.4824, 0.4288], ["Ga", 0.7815, 0.763, 0.4371], ["As", 0.1259, 0.3777, 0.4019], ["As", 0.3771, 0.1299, 0.3976], ["As", 0.1365, 0.8743, 0.4061], ["As", 0.3842, 0.6359, 0.3943], ["As", 0.6299, 0.3649, 0.3907], ["As", 0.8823, 0.1223, 0.4054], ["As", 0.6331, 0.8752, 0.3967], ["As", 0.8883, 0.629, 0.3931], ["Ga", 0.0028, 0.2486, 0.3562], ["Ga", 0.2466, 0.0015, 0.3557], ["Ga", 0.0132, 0.7593, 0.3537], ["Ga", 0.2487, 0.5051, 0.3548], ["Ga", 0.4989, 0.2459, 0.3502], ["Ga", 0.7565, 0.0071, 0.355], ["Ga", 0.5081, 0.7546, 0.351], ["Ga", 0.7532, 0.5035, 0.3516], ["As", 0.125, 0.125, 0.3087], ["As", 0.375, 0.375, 0.3087], ["As", 0.125, 0.625, 0.3087], ["As", 0.375, 0.875, 0.3087], ["As", 0.625, 0.125, 0.3087], ["As", 0.875, 0.375, 0.3087], ["As", 0.625, 0.625, 0.3087], ["As", 0.875, 0.875, 0.3087], ["Ga", 0.0, 0.0, 0.2646], ["Ga", 0.25, 0.25, 0.2646], ["Ga", 0.0, 0.5, 0.2646], ["Ga", 0.25, 0.75, 0.2646], ["Ga", 0.5, 0.0, 0.2646], ["Ga", 0.75, 0.25, 0.2646], ["Ga", 0.5, 0.5, 0.2646], ["Ga", 0.75, 0.75, 0.2646], ["As", 0.125, 0.375, 0.2205], ["As", 0.375, 0.125, 0.2205], ["As", 0.125, 0.875, 0.2205], ["As", 0.375, 0.625, 0.2205], ["As", 0.625, 0.375, 0.2205], ["As", 0.875, 0.125, 0.2205], ["As", 0.625, 0.875, 0.2205], ["As", 0.875, 0.625, 0.2205], ["Ga", 0.0, 0.25, 0.1764], ["Ga", 0.25, 0.0, 0.1764], ["Ga", 0.0, 0.75, 0.1764], ["Ga", 0.25, 0.5, 0.1764], ["Ga", 0.5, 0.25, 0.1764], ["Ga", 0.75, 0.0, 0.1764], ["Ga", 0.5, 0.75, 0.1764], ["Ga", 0.75, 0.5, 0.1764], ["As", 0.125, 0.125, 0.1323], ["As", 0.375, 0.375, 0.1323], ["As", 0.125, 0.625, 0.1323], ["As", 0.375, 0.875, 0.1323], ["As", 0.625, 0.125, 0.1323], ["As", 0.875, 0.375, 0.1323], ["As", 0.625, 0.625, 0.1323], ["As", 0.875, 0.875, 0.1323], ["Ga", 0.0052, 0.9915, 0.0888], ["Ga", 0.2537, 0.2508, 0.0868], ["Ga", 0.9977, 0.499, 0.0849], ["Ga", 0.2518, 0.7478, 0.0868], ["Ga", 0.5063, 0.9931, 0.0873], ["Ga", 0.7497, 0.2537, 0.0882], ["Ga", 0.4971, 0.4971, 0.0871], ["Ga", 0.7528, 0.7537, 0.0853], ["As", 0.1249, 0.3686, 0.0408], ["As", 0.3921, 0.1281, 0.0449], ["As", 0.1248, 0.8652, 0.0408], ["As", 0.3698, 0.6172, 0.0407], ["As", 0.6205, 0.3734, 0.0433], ["As", 0.8881, 0.1282, 0.0493], ["As", 0.6288, 0.8752, 0.0376], ["As", 0.875, 0.6302, 0.0395], ["Ga", 0.0267, 0.2153, 0.9977], ["Ga", 0.2482, 0.0146, 0.0082], ["Ga", 0.0247, 0.7182, 0.9909], ["Ga", 0.2355, 0.4986, 0.9937], ["Ga", 0.5355, 0.2245, 0.994], ["Ga", 0.7614, 0.0275, 0.0018], ["Ga", 0.5198, 0.7113, 0.9977], ["Ga", 0.7307, 0.5138, 0.9993], ["Ga", 0.7376, 0.6572, 0.6404], ["Ga", 0.1372, 0.4143, 0.6787], ["O", 0.0826, 0.2385, 0.8143], ["Ga", 0.2261, 0.1617, 0.841], ["O", 0.539, 0.5208, 0.5598], ["O", 0.9456, 0.0139, 0.7953], ["Ga", 0.0839, 0.9503, 0.5573], ["Ga", 0.6941, 0.0766, 0.7679], ["O", 0.4843, 0.7572, 0.9424], ["Ga", 0.272, 0.8022, 0.5829], ["O", 0.7532, 0.7442, 0.9478], ["O", 0.089, 0.8263, 0.7589], ["O", 0.7147, 0.9675, 0.6237], ["O", 0.8821, 0.6629, 0.5581], ["O", 0.5698, 0.1708, 0.6737], ["O", 0.9403, 0.3422, 0.5774], ["O", 0.5169, 0.6471, 0.7996], ["O", 0.2434, 0.6404, 0.4789], ["Ga", 0.4856, 0.1401, 0.8996], ["Ga", 0.7269, 0.5187, 0.4893], ["Ga", 0.4865, 0.7904, 0.7699], ["Ga", 0.9418, 0.0679, 0.9139], ["Ga", 0.6398, 0.4186, 0.8708], ["Ga", 0.8558, 0.8462, 0.9301], ["Ga", 0.0364, 0.466, 0.7562], ["Ga", 0.629, 0.6888, 0.9193], ["Ga", 0.4589, 0.4278, 0.5161], ["O", 0.737, 0.5742, 0.7826], ["Ga", 0.9622, 0.7556, 0.5955], ["Ga", 0.5938, 0.4964, 0.6771], ["O", 0.6329, 0.7325, 0.6076], ["O", 0.9616, 0.919, 0.6743], ["O", 0.4738, 0.5924, 0.6466], ["O", 0.8476, 0.9487, 0.8852], ["Ga", 0.9443, 0.5011, 0.5508], ["O", 0.3157, 0.4171, 0.5484], ["O", 0.0869, 0.9877, 0.9051], ["O", 0.7598, 0.0418, 0.717], ["Ga", 0.8499, 0.9193, 0.8298], ["Ga", 0.3866, 0.0408, 0.5973], ["O", 0.4707, 0.2616, 0.5242], ["O", 0.3818, 0.4007, 0.4604], ["Ga", 0.9157, 0.0569, 0.6948], ["O", 0.5623, 0.1747, 0.7636], ["O", 0.7053, 0.2579, 0.4957], ["O", 0.5779, 0.1633, 0.8502], ["Ga", 0.4882, 0.6531, 0.5912], ["Ga", 0.9838, 0.6681, 0.6917], ["O", 0.1578, 0.2309, 0.5618], ["Ga", 0.6792, 0.665, 0.8283], ["Ga", 0.0442, 0.2325, 0.603], ["O", 0.8226, 0.4307, 0.453], ["Ga", 0.3668, 0.9049, 0.6779], ["O", 0.2211, 0.0101, 0.8133], ["Ga", 0.2953, 0.3171, 0.7591], ["O", 0.3224, 0.6453, 0.5777], ["Ga", 0.9609, 0.1908, 0.7798], ["O", 0.6871, 0.1612, 0.9772], ["O", 0.6789, 0.6323, 0.6932], ["O", 0.7067, 0.497, 0.6312], ["O", 0.9004, 0.1797, 0.8696], ["O", 0.1566, 0.6488, 0.8813], ["O", 0.4697, 0.9661, 0.6399], ["O", 0.798, 0.1859, 0.7896], ["O", 0.2809, 0.4884, 0.8098], ["O", 0.7036, 0.2941, 0.9], ["O", 0.9381, 0.2089, 0.9483], ["Ga", 0.7853, 0.2763, 0.9496], ["O", 0.1643, 0.3838, 0.7354], ["O", 0.3682, 0.847, 0.7317], ["Ga", 0.1308, 0.5175, 0.9167], ["Ga", 0.1964, 0.6126, 0.8277], ["O", 0.2744, 0.7441, 0.8022], ["Ga", 0.4374, 0.5058, 0.8018], ["O", 0.3327, 0.2338, 0.8071], ["O", 0.0241, 0.4424, 0.8835], ["O", 0.2447, 0.2087, 0.4916], ["O", 0.8493, 0.1352, 0.6481], ["O", 0.145, 0.8023, 0.535], ["Ga", 0.586, 0.9301, 0.8509], ["O", 0.8752, 0.8596, 0.4729], ["O", 0.4686, 0.2337, 0.9436], ["O", 0.3352, 0.0957, 0.8816], ["O", 0.4497, 0.38, 0.7607], ["O", 0.312, 0.9775, 0.9564], ["Ga", 0.092, 0.1877, 0.51], ["O", 0.3085, 0.6121, 0.7241], ["O", 0.2314, 0.5003, 0.6436], ["Ga", 0.1113, 0.879, 0.6642], ["O", 0.6692, 0.3927, 0.7227], ["Ga", 0.6972, 0.082, 0.6644], ["O", 0.3095, 0.2067, 0.7169], ["Ga", 0.0856, 0.9394, 0.7993], ["O", 0.9044, 0.8894, 0.5656], ["O", 0.7458, 0.679, 0.4857], ["O", 0.6326, 0.7818, 0.8664], ["O", 0.8964, 0.6902, 0.6432], ["O", 0.0093, 0.0753, 0.5904], ["O", 0.8929, 0.7054, 0.7362], ["O", 0.102, 0.8276, 0.6091], ["Ga", 0.5422, 0.2834, 0.7195], ["Ga", 0.0256, 0.2917, 0.869], ["O", 0.3703, 0.2017, 0.604], ["O", 0.4526, 0.8163, 0.5662], ["O", 0.2563, 0.9691, 0.5751], ["O", 0.569, 0.5033, 0.4798], ["O", 0.5295, 0.9784, 0.9023], ["O", 0.0947, 0.5616, 0.5672], ["Ga", 0.7599, 0.4125, 0.7708], ["O", 0.9176, 0.3641, 0.7658], ["Ga", 0.6629, 0.4343, 0.5817], ["Ga", 0.3166, 0.2524, 0.5475], ["Ga", 0.1127, 0.8154, 0.8927], ["O", 0.869, 0.9823, 0.9618], ["O", 0.6654, 0.5728, 0.8783], ["Ga", 0.2116, 0.0867, 0.9238], ["O", 0.6342, 0.8183, 0.7518], ["O", 0.1526, 0.2123, 0.8906], ["O", 0.7271, 0.368, 0.8248], ["O", 0.0019, 0.5496, 0.4957], ["Ga", 0.1753, 0.1493, 0.6964], ["O", 0.1532, 0.1241, 0.9787], ["O", 0.6173, 0.283, 0.59], ["Ga", 0.1258, 0.65, 0.5156], ["O", 0.4141, 0.8693, 0.4707], ["O", 0.7722, 0.1284, 0.5545], ["Ga", 0.5952, 0.8914, 0.5954], ["O", 0.702, 0.9845, 0.8156], ["O", 0.2571, 0.4462, 0.9413], ["O", 0.1114, 0.5941, 0.9718], ["O", 0.7805, 0.4485, 0.5393], ["Ga", 0.9713, 0.7281, 0.7885], ["O", 0.0286, 0.1352, 0.7268], ["O", 0.0575, 0.0266, 0.5041], ["O", 0.606, 0.5897, 0.972], ["O", 0.1109, 0.2638, 0.6554], ["O", 0.0621, 0.5919, 0.7912], ["O", 0.3151, 0.7814, 0.6441], ["Ga", 0.8467, 0.0372, 0.5952], ["O", 0.221, 0.9973, 0.6758], ["Ga", 0.7512, 0.2158, 0.8474], ["O", 0.0124, 0.508, 0.6984], ["Ga", 0.3265, 0.6272, 0.6684], ["Ga", 0.8081, 0.7947, 0.5257], ["O", 0.0048, 0.7783, 0.9363], ["O", 0.0409, 0.8248, 0.839], ["O", 0.9607, 0.265, 0.4944], ["Ga", 0.2395, 0.5101, 0.5859], ["O", 0.5664, 0.0394, 0.4861], ["O", 0.4635, 0.9041, 0.8131], ["Ga", 0.731, 0.6949, 0.7424], ["Ga", 0.2297, 0.7439, 0.7432], ["Ga", 0.4042, 0.8859, 0.9233], ["O", 0.5215, 0.0338, 0.563], ["O", 0.1314, 0.7322, 0.6892], ["Ga", 0.313, 0.8835, 0.8314], ["Ga", 0.4948, 0.2543, 0.8108], ["O", 0.6662, 0.8644, 0.5388], ["O", 0.8275, 0.7626, 0.8146], ["O", 0.2845, 0.8456, 0.8856], ["Ga", 0.5152, 0.9053, 0.5185], ["O", 0.8206, 0.4191, 0.9682], ["Ga", 0.6045, 0.1571, 0.5298], ["Ga", 0.5048, 0.2623, 0.6303], ["O", 0.4996, 0.3992, 0.8418], ["O", 0.4845, 0.3733, 0.6725], ["Ga", 0.8409, 0.2648, 0.5333]]}, "structure_after_r2scan": {"lattice_angstrom": [[11.336, 0.0, 0.0], [0.0, 11.336, 0.0], [0.0, 0.0, 32.134]], "sites_fractional": [["Ga", 0.9822, 0.9689, 0.4554], ["Ga", 0.2789, 0.2792, 0.4433], ["Ga", 0.9711, 0.488, 0.4431], ["Ga", 0.2899, 0.7606, 0.4484], ["Ga", 0.4884, 0.9905, 0.4378], ["Ga", 0.758, 0.273, 0.4426], ["Ga", 0.4864, 0.481, 0.4299], ["Ga", 0.7765, 0.7622, 0.4371], ["As", 0.121, 0.3767, 0.4024], ["As", 0.3724, 0.1296, 0.3978], ["As", 0.1315, 0.8739, 0.4066], ["As", 0.3803, 0.6343, 0.3949], ["As", 0.6253, 0.3652, 0.3915], ["As", 0.879, 0.1213, 0.4062], ["As", 0.6296, 0.8754, 0.3972], ["As", 0.8847, 0.6286, 0.3934], ["Ga", 0.0002, 0.2467, 0.3562], ["Ga", 0.2445, 0.9993, 0.3554], ["Ga", 0.0114, 0.7582, 0.3537], ["Ga", 0.2467, 0.5027, 0.3548], ["Ga", 0.4967, 0.2442, 0.3504], ["Ga", 0.7552, 0.0059, 0.3549], ["Ga", 0.5059, 0.7528, 0.3514], ["Ga", 0.7509, 0.5019, 0.3519], ["As", 0.125, 0.125, 0.3087], ["As", 0.375, 0.375, 0.3087], ["As", 0.125, 0.625, 0.3087], ["As", 0.375, 0.875, 0.3087], ["As", 0.625, 0.125, 0.3087], ["As", 0.875, 0.375, 0.3087], ["As", 0.625, 0.625, 0.3087], ["As", 0.875, 0.875, 0.3087], ["Ga", 0.0, 0.0, 0.2646], ["Ga", 0.25, 0.25, 0.2646], ["Ga", 0.0, 0.5, 0.2646], ["Ga", 0.25, 0.75, 0.2646], ["Ga", 0.5, 0.0, 0.2646], ["Ga", 0.75, 0.25, 0.2646], ["Ga", 0.5, 0.5, 0.2646], ["Ga", 0.75, 0.75, 0.2646], ["As", 0.125, 0.375, 0.2205], ["As", 0.375, 0.125, 0.2205], ["As", 0.125, 0.875, 0.2205], ["As", 0.375, 0.625, 0.2205], ["As", 0.625, 0.375, 0.2205], ["As", 0.875, 0.125, 0.2205], ["As", 0.625, 0.875, 0.2205], ["As", 0.875, 0.625, 0.2205], ["Ga", 0.0, 0.25, 0.1764], ["Ga", 0.25, 0.0, 0.1764], ["Ga", 0.0, 0.75, 0.1764], ["Ga", 0.25, 0.5, 0.1764], ["Ga", 0.5, 0.25, 0.1764], ["Ga", 0.75, 0.0, 0.1764], ["Ga", 0.5, 0.75, 0.1764], ["Ga", 0.75, 0.5, 0.1764], ["As", 0.125, 0.125, 0.1323], ["As", 0.375, 0.375, 0.1323], ["As", 0.125, 0.625, 0.1323], ["As", 0.375, 0.875, 0.1323], ["As", 0.625, 0.125, 0.1323], ["As", 0.875, 0.375, 0.1323], ["As", 0.625, 0.625, 0.1323], ["As", 0.875, 0.875, 0.1323], ["Ga", 0.0027, 0.9937, 0.0889], ["Ga", 0.2504, 0.253, 0.087], ["Ga", 0.9954, 0.5013, 0.0852], ["Ga", 0.2487, 0.7497, 0.0869], ["Ga", 0.5034, 0.9954, 0.0876], ["Ga", 0.7463, 0.2564, 0.0886], ["Ga", 0.494, 0.5, 0.0875], ["Ga", 0.7498, 0.7556, 0.0857], ["As", 0.1196, 0.3701, 0.0408], ["As", 0.387, 0.1298, 0.0453], ["As", 0.119, 0.866, 0.0409], ["As", 0.3633, 0.6167, 0.0411], ["As", 0.6158, 0.3751, 0.0437], ["As", 0.8822, 0.1298, 0.0499], ["As", 0.6235, 0.8764, 0.0379], ["As", 0.8701, 0.631, 0.0398], ["Ga", 0.0168, 0.2178, 0.9984], ["Ga", 0.2403, 0.0173, 0.0093], ["Ga", 0.0173, 0.72, 0.9916], ["Ga", 0.2293, 0.4998, 0.9936], ["Ga", 0.5278, 0.2269, 0.995], ["Ga", 0.753, 0.0292, 0.003], ["Ga", 0.5122, 0.714, 0.9994], ["Ga", 0.7234, 0.5169, 0.9998], ["Ga", 0.7228, 0.6565, 0.6415], ["Ga", 0.1198, 0.4165, 0.6792], ["O", 0.0634, 0.24, 0.8154], ["Ga", 0.2078, 0.1625, 0.8423], ["O", 0.5272, 0.5182, 0.5613], ["O", 0.9268, 0.0169, 0.7967], ["Ga", 0.0733, 0.9502, 0.5592], ["Ga", 0.6748, 0.0797, 0.7688], ["O", 0.4708, 0.7589, 0.9442], ["Ga", 0.2605, 0.8014, 0.5835], ["O", 0.7382, 0.7478, 0.9484], ["O", 0.0702, 0.8284, 0.7601], ["O", 0.6996, 0.9665, 0.6242], ["O", 0.8734, 0.6629, 0.5581], ["O", 0.5521, 0.1712, 0.6749], ["O", 0.931, 0.3416, 0.5777], ["O", 0.4963, 0.6507, 0.8011], ["O", 0.2375, 0.6419, 0.4809], ["Ga", 0.4689, 0.1419, 0.9008], ["Ga", 0.7207, 0.5171, 0.4892], ["Ga", 0.4664, 0.7921, 0.7702], ["Ga", 0.9274, 0.0689, 0.9147], ["Ga", 0.6214, 0.4198, 0.8723], ["Ga", 0.8433, 0.8472, 0.9311], ["Ga", 0.0147, 0.4695, 0.7558], ["Ga", 0.6136, 0.6898, 0.9207], ["Ga", 0.4502, 0.4257, 0.5166], ["O", 0.7147, 0.5758, 0.7837], ["Ga", 0.9467, 0.7579, 0.5961], ["Ga", 0.579, 0.4962, 0.6777], ["O", 0.6197, 0.7312, 0.6081], ["O", 0.9428, 0.9223, 0.6763], ["O", 0.4599, 0.5937, 0.6477], ["O", 0.8322, 0.9494, 0.886], ["Ga", 0.9351, 0.5004, 0.5508], ["O", 0.3067, 0.4146, 0.5497], ["O", 0.0721, 0.9877, 0.906], ["O", 0.7402, 0.0432, 0.7181], ["Ga", 0.8296, 0.922, 0.8306], ["Ga", 0.3771, 0.0399, 0.598], ["O", 0.4632, 0.2596, 0.5255], ["O", 0.375, 0.3995, 0.4614], ["Ga", 0.8959, 0.0609, 0.6961], ["O", 0.5431, 0.1772, 0.7648], ["O", 0.6978, 0.2559, 0.4959], ["O", 0.5602, 0.1676, 0.8513], ["Ga", 0.476, 0.6513, 0.5917], ["Ga", 0.9655, 0.6722, 0.6923], ["O", 0.1486, 0.2263, 0.5625], ["Ga", 0.6593, 0.6662, 0.8295], ["Ga", 0.034, 0.2321, 0.6031], ["O", 0.8181, 0.4283, 0.4541], ["Ga", 0.3484, 0.908, 0.6785], ["O", 0.202, 0.0108, 0.8151], ["Ga", 0.2737, 0.3237, 0.7617], ["O", 0.3101, 0.6435, 0.5798], ["Ga", 0.9416, 0.1937, 0.7809], ["O", 0.6791, 0.1636, 0.9787], ["O", 0.664, 0.6322, 0.6943], ["O", 0.6932, 0.4967, 0.6325], ["O", 0.8815, 0.1821, 0.871], ["O", 0.1419, 0.6494, 0.8812], ["O", 0.4546, 0.9669, 0.6417], ["O", 0.7788, 0.1885, 0.7907], ["O", 0.2631, 0.488, 0.8093], ["O", 0.6872, 0.2971, 0.9017], ["O", 0.9269, 0.2104, 0.9489], ["Ga", 0.7747, 0.2794, 0.9503], ["O", 0.1443, 0.3883, 0.7362], ["O", 0.3489, 0.8503, 0.7324], ["Ga", 0.1203, 0.5194, 0.9174], ["Ga", 0.1777, 0.6121, 0.8274], ["O", 0.255, 0.7447, 0.8025], ["Ga", 0.4203, 0.5078, 0.8021], ["O", 0.3131, 0.2371, 0.8088], ["O", 0.0122, 0.4438, 0.885], ["O", 0.2374, 0.207, 0.4923], ["O", 0.8295, 0.136, 0.6491], ["O", 0.1348, 0.7996, 0.5376], ["Ga", 0.5666, 0.9307, 0.8514], ["O", 0.8687, 0.8588, 0.4734], ["O", 0.4571, 0.2345, 0.9451], ["O", 0.3184, 0.0996, 0.8828], ["O", 0.4306, 0.3817, 0.7615], ["O", 0.2988, 0.9783, 0.957], ["Ga", 0.0848, 0.185, 0.5103], ["O", 0.2932, 0.6168, 0.7245], ["O", 0.2172, 0.5006, 0.6447], ["Ga", 0.0921, 0.8838, 0.6651], ["O", 0.6495, 0.3931, 0.7241], ["Ga", 0.6779, 0.0802, 0.6648], ["O", 0.2892, 0.211, 0.7198], ["Ga", 0.0662, 0.9417, 0.8004], ["O", 0.8887, 0.8904, 0.5663], ["O", 0.7394, 0.6773, 0.4854], ["O", 0.6147, 0.7836, 0.8672], ["O", 0.8801, 0.6934, 0.6437], ["O", 0.9964, 0.0745, 0.5928], ["O", 0.8753, 0.7048, 0.7375], ["O", 0.0845, 0.8323, 0.6104], ["Ga", 0.5216, 0.2846, 0.7203], ["Ga", 0.0078, 0.2933, 0.8704], ["O", 0.3591, 0.2006, 0.6042], ["O", 0.4409, 0.8138, 0.5663], ["O", 0.2447, 0.9683, 0.5771], ["O", 0.5627, 0.5012, 0.4811], ["O", 0.5122, 0.9799, 0.9027], ["O", 0.0846, 0.5593, 0.5682], ["Ga", 0.7401, 0.4142, 0.7721], ["O", 0.8975, 0.3669, 0.7664], ["Ga", 0.6534, 0.4331, 0.5825], ["Ga", 0.3075, 0.2504, 0.5477], ["Ga", 0.0969, 0.8158, 0.8932], ["O", 0.859, 0.9831, 0.9626], ["O", 0.6464, 0.5743, 0.8794], ["Ga", 0.1959, 0.0869, 0.9251], ["O", 0.6145, 0.8188, 0.7523], ["O", 0.1331, 0.2114, 0.8916], ["O", 0.7117, 0.3718, 0.8266], ["O", 0.9953, 0.5476, 0.4964], ["Ga", 0.1575, 0.1524, 0.6979], ["O", 0.1435, 0.1262, 0.9801], ["O", 0.6073, 0.2834, 0.5926], ["Ga", 0.1173, 0.6485, 0.5165], ["O", 0.4067, 0.8685, 0.4702], ["O", 0.7601, 0.1284, 0.5556], ["Ga", 0.5863, 0.8886, 0.5937], ["O", 0.6823, 0.9874, 0.8166], ["O", 0.2485, 0.4476, 0.9409], ["O", 0.106, 0.5974, 0.9723], ["O", 0.7706, 0.4487, 0.5402], ["Ga", 0.9534, 0.7303, 0.7899], ["O", 0.009, 0.1403, 0.7277], ["O", 0.0507, 0.0237, 0.5057], ["O", 0.5954, 0.5911, 0.9735], ["O", 0.096, 0.2654, 0.6561], ["O", 0.0419, 0.5925, 0.7921], ["O", 0.2975, 0.7831, 0.645], ["Ga", 0.8331, 0.0375, 0.5964], ["O", 0.2022, 0.0004, 0.6778], ["Ga", 0.733, 0.2191, 0.8488], ["O", 0.9948, 0.5117, 0.6983], ["Ga", 0.3121, 0.6286, 0.6686], ["Ga", 0.7987, 0.7938, 0.5251], ["O", 0.9918, 0.778, 0.9369], ["O", 0.0227, 0.8257, 0.8398], ["O", 0.9528, 0.2614, 0.4955], ["Ga", 0.2287, 0.507, 0.5867], ["O", 0.558, 0.0377, 0.4866], ["O", 0.4442, 0.9044, 0.8138], ["Ga", 0.7131, 0.6967, 0.7435], ["Ga", 0.211, 0.7473, 0.7432], ["Ga", 0.3892, 0.8852, 0.9243], ["O", 0.5112, 0.0306, 0.5635], ["O", 0.1126, 0.7367, 0.6902], ["Ga", 0.294, 0.8832, 0.8321], ["Ga", 0.475, 0.2564, 0.8118], ["O", 0.6546, 0.86, 0.5382], ["O", 0.8079, 0.7654, 0.815], ["O", 0.2688, 0.8459, 0.8865], ["Ga", 0.5038, 0.9025, 0.5178], ["O", 0.8119, 0.4227, 0.9679], ["Ga", 0.5956, 0.1542, 0.5291], ["Ga", 0.4911, 0.2634, 0.631], ["O", 0.4828, 0.4023, 0.8422], ["O", 0.468, 0.3743, 0.673], ["Ga", 0.8315, 0.2629, 0.5335]]}, "definitions": "The barrier for holes is the channel's valence edge less the insulator's, and that for electrons is the insulator's conduction edge less the channel's. By our own rule, the glass's valence edge passes over one filled level for every 20 anions, which in oxides usually puts it 0.2 to 0.7 eV under the highest, and with nitrogen can put it further. Its conduction edge passes over up to as many empty levels that are spread over fewer than ten atoms.", "run_times": ["r²SCAN and HSE06 on the channel's crystal in our DFT code (8 atoms): 46 s on 16 vCPUs (Intel Xeon).", "melt, quench and vibrations of the glass with PET-MAD, 6 runs (125 atoms): 2,142 to 2,286 s each on 4 vCPUs (AMD EPYC).", "r²SCAN relaxation of the glass in our DFT code, 6 runs (125 atoms): 135 to 645 s each on 16 vCPUs (AMD EPYC, Intel Xeon).", "levels of the glass in our DFT code, once with HSE06 and twice with dielectric-dependent PBE0, 6 runs (125 atoms): 434 to 827 s each on 16 vCPUs (AMD EPYC).", "melt and quench of the insulator on the channel with PET-MAD, 10 runs (255 atoms): 990 to 4,998 s each on 16 vCPUs (AMD EPYC).", "r²SCAN relaxation of the stack in our DFT code, 10 runs (255 atoms): 244 to 381 s each on 16 vCPUs (AMD EPYC, Intel Xeon)."]}